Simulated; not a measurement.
{"title": "On HfF₄(100) with one added HfF₄ unit, one Hf atom takes 2 NH₃", "sort": "ligand addition", "process": "A model of a step in thermal atomic layer etching. Materials and reagents are varied systematically, so this pair needn't be a known or workable etch.", "surface": "HfF₄(100) with one added HfF₄ unit. The reacting atom is the added Hf. As prepared it has 6 F as neighbours, of which 2 F are terminal. But the starting surface here is a rebuilt form that a search found, 0.09 eV below the prepared one in r²SCAN+rVV10, in which the Hf atom has 6 F as neighbours.", "notation": "Each energy is that of its equation's right side less the left, so it's negative where energy is released. What isn't in square brackets is a gas.", "series": [{"series": "On fluorides and fluorinated surfaces, a metal atom takes 2 NH₃", "what_changes": "the surface", "here": "HfF₄(100) with one added HfF₄ unit"}, {"series": "On surfaces of HfF₄, a metal atom takes 2 NH₃", "what_changes": "the face or the site", "here": "HfF₄(100) with one added HfF₄ unit"}, {"series": "On HfF₄(100) with one added HfF₄ unit, one Hf atom takes 2 of a neutral base", "what_changes": "the ligand", "here": "NH₃"}, {"series": "On HfF₄(100) with one added HfF₄ unit, one Hf atom takes one NH₃ after another", "what_changes": "their number", "here": 2}], "method": {"slab": "The slab was cut from the crystal, at r²SCAN+rVV10's lattice, as a stoichiometric and nonpolar one whose ending the learned potential PET-MAD chose. Both its sides were relaxed in r²SCAN+rVV10 before its lowest atoms were held. One formula unit was then put on top, in the lowest place that the potential found, as a model of a rough surface. A search with that potential then led to a lower form of its top, which DFT confirmed and relaxed. For this record DFT relaxed all but the 54 held atoms of the slab's 165 (Hf₃₃F₁₃₂), in a periodic cell of 12.51 by 12.51 Å at 104° (1.52 nm²) that is 35 Å high.", "dft": "Plane-wave PAW DFT in our DFT code, with a cutoff of 570 eV (around which the plane waves fade out), the Γ point alone, Gaussian smearing of 0.02 eV and a dipole correction. Each gas is one molecule in a box, at the same cutoff. Structures were converged on r²SCAN+rVV10's own forces, to 0.03 eV/Å unless a doubt says otherwise, by our optimiser, in which a learned potential only chooses the next point. Each energy is then a single point with a search for lower electronic states, magnetic ones included. The values in HSE06-D3(BJ), rev-vdW-DF2, RPBE and ωB97M-V are such single points on r²SCAN+rVV10's structures, and not those methods' own minima or saddles. RPBE has no dispersion term, so can put a state that dispersion binds, as it does a large adsorbed molecule, far too high.", "search": "Each changed surface was searched with the potential PET-MAD-S 1.6, learned from r²SCAN without spin, with D3(BJ) added, in 192 to 480 relaxations from random starts, short hot dynamics, ligands placed anew and hops of anions. Only forms in which every ligand is whole and bonded to the reacting atom, and no other metal atom has moved by over 1.6 Å, were counted. Those counts include a deeper search, from new starts and with more moves of anions, for the surface with 2 NH₃ on its Hf atom and the surface without its Hf atom and 4 F. The vacancy was also searched without the limit on moves, which gained 0.1 eV at most. More starts were then made from these states' forms and their relatives' (with other ligands, or more or fewer, on this slab or a like one), and most were first relaxed and ranked with a second learned potential. Such a start led DFT to the given form of [the starting surface]. This record's counts and times leave out that ranking, and the starts that weren't kept. Molecules' shapes and spins were searched with the learned potential OrbMol-v2. DFT relaxed the lowest one or few of each, and its own lowest is given. A lower form may exist.", "crystal": "The bulk crystal is HfF₄ in the space group C2/c, relaxed in r²SCAN+rVV10, with a 3×3×4 mesh of k-points."}, "known_errors": ["This sort of step hasn't been checked against measurements on surfaces.", "A search with twice the effort and another seed led DFT to a form of one of the changed surfaces over 0.1 eV lower in 11 of 46 repeated cases (by up to 1.33 eV). Those repeats were made without any deeper search. On halides, slabs with 1.5 to 2.1 times the atoms changed 12 cases' energies by 0.076 eV on average (2.1% of their mean size), and by at most 0.22. VASP, on the same structures and where it found the same total moments, changed 26 cases' energies by 0.035 eV on average (1.3% of their mean size), and by at most 0.18. A finer k-mesh changed 24 cases' energies by 0.007 eV on average (0.2% of their mean size), and by at most 0.08.", "With two or more ligands on the atom, one search alone can miss a far lower form. ", "Molecules and crystals passed our check of the changes between like cases, against measured or tabulated enthalpies, which include the vibrations that these energies lack. r²SCAN+rVV10's mean errors, with their shares of the enthalpies' mean size, were 0.17 eV (5%) for 19 sublimations of halides, 0.10 eV (9%) for 13 gaseous dimers and adducts, 0.31 eV (33%) for 9 gas reactions that each exchange two to four F for Cl (half of it from InF₃ alone) and 0.33 eV (35%) for 4 reactions that form gaseous acetylacetonates. In the first two groups its values mostly lie above the enthalpies. On r²SCAN+rVV10's structures the four shares were 4, 8, 50 and 52% in HSE06-D3(BJ); 11, 10, 39 and 46% in rev-vdW-DF2; 43, 42, 41 and 53% in RPBE; 4, 5, 35 and 24% in ωB97M-V.", "Energies are electronic ones, extrapolated to no smearing, with no zero-point, thermal or entropy terms and no spin–orbit coupling. They hold for this slab and coverage, and the slab's size wasn't varied for this case.", "These are differences between minima. No barrier was calculated, nor any decomposition of the ligands, and each gas is the one written molecule, though some would condense or form larger ones."], "values": [{"quantity": "energy to take up the last ligand", "definition": "[the surface with 1 NH₃ on its Hf atom] + NH₃ → [the surface with 2 NH₃ on its Hf atom]", "eV": {"r²SCAN+rVV10": -1.62, "HSE06-D3(BJ)": -1.51, "rev-vdW-DF2": -1.45, "RPBE": -0.9, "ωB97M-V": -1.63}, "agreement": "The 4 methods with dispersion agree on the sign, and span 0.18 eV, or 11% of r²SCAN+rVV10's value. RPBE, without dispersion, has the same sign as r²SCAN+rVV10."}, {"quantity": "energy for the atom to leave with its ligands", "definition": "[the surface with 2 NH₃ on its Hf atom] → [the surface without its Hf atom and 4 F] + HfF₄(NH₃)₂", "eV": {"r²SCAN+rVV10": 3.44, "HSE06-D3(BJ)": 2.92, "rev-vdW-DF2": 2.53, "RPBE": 0.26, "ωB97M-V": 3.44}, "agreement": "The 4 methods with dispersion agree on the sign, and span 0.91 eV, or 26% of r²SCAN+rVV10's value. RPBE, without dispersion, has the same sign as r²SCAN+rVV10."}, {"quantity": "energy for the atom to leave as its plain halide", "definition": "[the starting surface] → [the surface without its Hf atom and 4 F] + HfF₄", "eV": {"r²SCAN+rVV10": 2.21, "HSE06-D3(BJ)": 1.61, "rev-vdW-DF2": 1.27, "RPBE": -0.78, "ωB97M-V": 2.27}, "agreement": "The 4 methods with dispersion agree on the sign, and span 1.00 eV, or 45% of r²SCAN+rVV10's value. RPBE, without dispersion, has the opposite sign to r²SCAN+rVV10."}, {"quantity": "energy of the whole removal from this site", "definition": "[the starting surface] + 2 NH₃ → [the surface without its Hf atom and 4 F] + HfF₄(NH₃)₂", "eV": {"r²SCAN+rVV10": 0.17, "HSE06-D3(BJ)": -0.29, "rev-vdW-DF2": -0.51, "RPBE": -2.03, "ωB97M-V": 0.24}, "agreement": "The 4 methods with dispersion disagree on the sign, and span 0.75 eV, at least twice the size of r²SCAN+rVV10's value. RPBE, without dispersion, has the opposite sign to r²SCAN+rVV10."}, {"quantity": "energy of the whole removal from the bulk crystal", "definition": "[one Hf atom's share of the bulk crystal] + 2 NH₃ → HfF₄(NH₃)₂", "eV": {"r²SCAN+rVV10": 0.68, "HSE06-D3(BJ)": 0.48, "rev-vdW-DF2": 0.2, "RPBE": -0.76, "ωB97M-V": 0.75}, "agreement": "The 4 methods with dispersion agree on the sign, and span 0.55 eV, or 81% of r²SCAN+rVV10's value. RPBE, without dispersion, has the opposite sign to r²SCAN+rVV10."}], "notes": ["HSE06-D3(BJ), rev-vdW-DF2 and above all RPBE put the prepared surface below the rebuilt one, which shifts their values wherever only one side is rebuilt.", "With 1 NH₃, 1 of the surface's own F has gone to a new site, and that state's energy includes this, on which the methods can differ much.", "With 2 NH₃, 1 of the surface's own F has gone to a new site, and that state's energy includes this, on which the methods can differ much."], "states": {"about": "All of these are r²SCAN+rVV10's, unless a key names another method. An atom's number is its place in the cell, and a bonded neighbour is any atom within about 1.3 times the sum of the covalent radii. A slab's gap and edges are those of the whole thin slab at its k-points, surface states and underside included, so they aren't the material's own. Where a molecule has no bound empty level, its LUMO is a state of its box. The dipole is the whole cell's, and is positive where its positive end is on top. Numbers differ from state to state. Positions are those of the reacting atom, its ligands and their bonded neighbours, or of the atoms around a vacancy, with the vacuum along +z.", "each": [{"state": "the starting surface", "formula": "Hf₃₃F₁₃₂", "other_starts_relaxed_by_dft_lie_higher_by_eV": [0.09], "bonded_neighbours_Å": {"Hf161": "F165 1.88, F150 1.98, F163 2.03, F162 2.05, F144 2.06, F164 2.07"}, "bonds_that_tie_it_to_the_surface_Å": {"Hf161": [1.98, 2.03, 2.05, 2.06, 2.07]}, "bader_charges_e": {"Hf161": 2.91}, "gap_eV": {"r²SCAN+rVV10": 5.83, "HSE06-D3(BJ)": 7.43}, "band_edges_from_the_vacuum_eV": {"r²SCAN+rVV10": {"highest_filled": -10.15, "lowest_empty": -4.32}, "HSE06-D3(BJ)": {"highest_filled": -11.32, "lowest_empty": -3.89}}, "dipole_e_Å": 0.37, "positions_Å": "F144 2.66 -0.51 17.29; F150 2.11 -2.61 18.68; Hf161 2.89 -0.89 19.29; F162 3.44 1.08 19.09; F163 0.98 -0.21 19.30; F164 4.79 -1.47 18.71; F165 3.14 -1.11 21.14"}, {"state": "the surface with 1 NH₃ on its Hf atom", "formula": "Hf₃₃NH₃F₁₃₂", "other_starts_relaxed_by_dft_lie_higher_by_eV": [0.03, 0.07, 0.08], "bonded_neighbours_Å": {"Hf161": "F162 1.89, F165 1.97, F150 2.01, F163 2.03, F144 2.09, N166 2.29"}, "bonds_that_tie_it_to_the_surface_Å": {"Hf161": [1.97, 2.01, 2.03, 2.09]}, "ligands'_bonds_to_metal_atoms_Å": ["NH₃: N166–Hf161 2.29"], "rise_from_its_starting_place_Å": 0.3, "bader_charges_e": {"Hf161": 2.85, "N166": -1.21, "sum over the ligands": 0.14}, "gap_eV": {"r²SCAN+rVV10": 6.03, "HSE06-D3(BJ)": 7.52}, "dipole_e_Å": 0.83}, {"state": "the surface with 2 NH₃ on its Hf atom", "formula": "Hf₃₃N₂H₆F₁₃₂", "other_starts_relaxed_by_dft_lie_higher_by_eV": [0.07, 0.17, 0.25], "bonded_neighbours_Å": {"Hf161": "F162 1.90, F165 2.00, F150 2.06, F163 2.07, F144 2.15, N166 2.30, N170 2.33"}, "bonds_that_tie_it_to_the_surface_Å": {"Hf161": [2.0, 2.06, 2.07, 2.15]}, "ligands'_bonds_to_metal_atoms_Å": ["NH₃: N166–Hf161 2.30", "NH₃: N170–Hf161 2.33"], "rise_from_its_starting_place_Å": 0.38, "bader_charges_e": {"Hf161": 2.85, "N166": -1.19, "N170": -1.14, "sum over the ligands": 0.27}, "gap_eV": {"r²SCAN+rVV10": 6.01, "HSE06-D3(BJ)": 7.39}, "band_edges_from_the_vacuum_eV": {"r²SCAN+rVV10": {"highest_filled": -9.28, "lowest_empty": -3.27}, "HSE06-D3(BJ)": {"highest_filled": -10.23, "lowest_empty": -2.84}}, "dipole_e_Å": 1.26, "positions_Å": "F144 3.21 1.07 19.09; F150 2.07 -2.22 18.22; Hf161 2.80 -0.95 19.68; F162 3.12 -0.33 21.45; F163 0.95 -0.11 19.26; F165 4.37 -1.00 18.44; N166 4.08 -2.73 20.40; H167 3.77 -3.60 19.96; H168 4.08 -2.87 21.40; H169 5.05 -2.60 20.11; N170 1.27 -2.35 20.75; H171 0.32 -2.14 20.45; H172 1.28 -2.29 21.76; H173 1.40 -3.33 20.49"}, {"state": "NH₃", "formula": "NH₃", "bader_charges_e": {"N1": -1.05}}, {"state": "the surface without its Hf atom and 4 F", "formula": "Hf₃₂F₁₂₈", "other_starts_relaxed_by_dft_lie_higher_by_eV": [0.29], "bonded_neighbours_Å": {"F144": "Hf24 1.88", "F149": "Hf32 1.87", "F160": "Hf29 1.87", "Hf24": "F144 1.88, F145 1.91, F123 2.11, F118 2.12, F132 2.16, F117 2.19, F133 2.23", "Hf25": "F143 1.87, F133 2.01, F119 2.02, F110 2.02, F124 2.04, F116 2.11", "Hf32": "F149 1.87, F111 2.06, F138 2.06, F135 2.07, F115 2.09, F140 2.13, F137 2.18", "Hf27": "8 F at 2.06 to 2.13"}, "gap_eV": {"r²SCAN+rVV10": 6.04, "HSE06-D3(BJ)": 7.61}, "dipole_e_Å": 0.0, "positions_Å": "Hf24 2.93 2.69 17.87; Hf25 -0.49 0.46 17.83; Hf27 2.47 -0.37 15.09; Hf32 2.19 -4.04 16.97; F144 3.65 1.93 19.43; F149 2.15 -3.84 18.83; F160 5.85 -2.02 18.85"}, {"state": "HfF₄(NH₃)₂", "formula": "HfN₂H₆F₄", "bonded_neighbours_Å": {"Hf1": "F5 1.92, F4 1.92, F2 1.95, F3 1.95, N10 2.41, N6 2.41"}, "bader_charges_e": {"Hf1": 2.8, "F2": -0.75, "F3": -0.75, "F4": -0.73, "F5": -0.73, "N6": -1.12, "N10": -1.12}, "homo_lumo_gap_eV": {"r²SCAN+rVV10": 7.5, "HSE06-D3(BJ)": 8.15}, "positions_Å": "Hf1 7.37 8.30 8.68; F2 9.00 9.23 9.21; F3 6.37 7.60 7.16; F4 7.42 6.77 9.83; F5 6.03 9.39 9.53; N6 9.07 7.08 7.47; H7 8.79 6.82 6.53; H8 9.18 6.23 8.00; H9 9.97 7.54 7.44; N10 7.43 10.15 7.12; H11 6.70 10.77 7.44; H12 7.22 9.90 6.17; H13 8.30 10.67 7.14"}, {"state": "HfF₄", "formula": "HfF₄", "bonded_neighbours_Å": {"Hf1": "F5 1.89, F2 1.89, F4 1.89, F3 1.89"}, "bader_charges_e": {"Hf1": 2.78, "F5": -0.69}}]}, "run_times": ["r²SCAN+rVV10 relaxation in our DFT code, with the learned potential PET-MAD choosing the steps, 14 runs (160 to 173 atoms): 84 to 268 s each on 16 vCPUs (AMD EPYC, AMD EPYC 9755, Intel Xeon).", "r²SCAN+rVV10 single point in our DFT code, with a search for lower electronic states, 14 runs (160 to 173 atoms): 230 to 577 s each on 16 vCPUs (AMD EPYC, AMD EPYC 9755, Intel Xeon).", "search for low forms with the learned potential PET-MAD and D3(BJ), 7 runs (160 to 173 atoms): 2,162 to 6,063 s each on 16 vCPUs (AMD EPYC, Intel Xeon).", "search for low forms with the learned potential PET-MAD and D3(BJ) (165 atoms): 3,298 s on 32 vCPUs (AMD EPYC).", "rev-vdW-DF2 single point in our DFT code, with a search for lower electronic states, 5 runs (160 to 173 atoms): 113 to 353 s each on 16 vCPUs (AMD EPYC, AMD EPYC 9755, Intel Xeon).", "RPBE single point in our DFT code, with a search for lower electronic states, 5 runs (160 to 173 atoms): 76 to 244 s each on 16 vCPUs (AMD EPYC, AMD EPYC 9755, Intel Xeon).", "HSE06-D3(BJ) single point in our DFT code, with a search for lower electronic states, 3 runs (165 to 173 atoms): 26 to 30 s each on one H100.", "ωB97M-V single point in our DFT code, with a search for lower electronic states, 3 runs (165 to 173 atoms): 86 to 92 s each on one H100.", "search for a molecule's low forms with the learned potential OrbMol-v2, 3 runs (5 to 13 atoms): 16 to 19 s each on 8 vCPUs (AMD EPYC, Intel Xeon).", "r²SCAN+rVV10 relaxation of a molecule in our DFT code, with the learned potential OrbMol-v2 choosing the steps, 3 runs (4 to 13 atoms): 15 to 47 s each on 16 vCPUs (AMD EPYC).", "r²SCAN+rVV10 single point of a molecule in our DFT code, with a search for lower electronic states, 3 runs (4 to 13 atoms): 36 to 57 s each on 8 vCPUs (AMD EPYC).", "rev-vdW-DF2 single point of a molecule in our DFT code, with a search for lower electronic states, 3 runs (4 to 13 atoms): 22 to 82 s each on 8 vCPUs (AMD EPYC).", "RPBE single point of a molecule in our DFT code, with a search for lower electronic states, 3 runs (4 to 13 atoms): 11 to 29 s each on 8 vCPUs (AMD EPYC, Intel Xeon).", "HSE06-D3(BJ) single point of a molecule in our DFT code, with a search for lower electronic states (4 atoms): 23 s on 8 vCPUs (AMD EPYC).", "ωB97M-V single point of a molecule in our DFT code, with a search for lower electronic states (4 atoms): 68 s on 8 vCPUs (AMD EPYC).", "HSE06-D3(BJ) single point in our DFT code, with a search for lower electronic states, 2 runs (160 atoms): 26 to 27 s each on one H200.", "ωB97M-V single point in our DFT code, with a search for lower electronic states, 2 runs (160 atoms): 71 to 72 s each on one H200.", "HSE06-D3(BJ) single point of a molecule in our DFT code, with a search for lower electronic states, 2 runs (5 to 13 atoms): 9 to 11 s each on one H200.", "ωB97M-V single point of a molecule in our DFT code, with a search for lower electronic states (13 atoms): 24 s on one H200.", "ωB97M-V single point of a molecule in our DFT code, with a search for lower electronic states (5 atoms): 17 s on one H100.", "r²SCAN+rVV10 single point of the bulk crystal in our DFT code, with a search for lower electronic states (30 atoms): 32 s on 16 vCPUs (AMD EPYC).", "rev-vdW-DF2 single point of the bulk crystal in our DFT code, with a search for lower electronic states (30 atoms): 13 s on 16 vCPUs (AMD EPYC).", "RPBE single point of the bulk crystal in our DFT code, with a search for lower electronic states (30 atoms): 12 s on 16 vCPUs (AMD EPYC).", "HSE06-D3(BJ) single point of the bulk crystal in our DFT code, with a search for lower electronic states (30 atoms): 26 s on one H200.", "ωB97M-V single point of the bulk crystal in our DFT code, with a search for lower electronic states (30 atoms): 43 s on one H200."]}